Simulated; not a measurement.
{"formula": "Fr3Sb5O9", "space_group": "P31m", "property": "Mössbauer parameters", "of": {"nucleus": "121Sb"}, "method": {"name": "r²SCAN+rVV10", "program": "dft", "known_error": "In our tests its isomer shifts missed 16 measured ones by 0.5 mm/s on average, and its quadrupole couplings missed 83 measured ones of various elements, three of them Sb's, by 10% in the median."}, "notes": ["The parameters are for atoms at rest. Velocities are for the γ ray of 37.13 keV. The coupling is eQVzz, for the ground level's tabulated quadrupole moment Q of −543 mb (Stone, IAEA, INDC(NDS)-0833, 2021). A site's number counts its element's sites in the structure's order.", "The isomer shift is against InSb, from the density at the nucleus by a straight line that is fitted to the measured shifts of 16 sites. In our tests that line put InSb itself at +0.47 mm/s, and not at zero. How well it ranks similar crystals hasn't been tested.", "Spin–orbit coupling is left out, which can move the gradients at and beside Sb. In our tests it moved some heavy elements' by next to nothing, and Bi's in Bi₂Se₃ by over half.", "The remaining notes are on the crystal's structure and ground state.", "Nearly all the compounds of Fr from which the hull is built are copies of like elements' compounds, so a missing competing phase is likelier than usual.", "The gap in r²SCAN+rVV10 is typically 20 to 30% too narrow, by our tests."], "values": {"sites": {"Sb1": {"isomer_shift_mm_per_s": -1.63, "quadrupole_coupling_mm_per_s": 15.72, "Vzz_1e21_V_per_m2": -35.8, "asymmetry": 0, "Vzz_axis": "along c"}, "Sb2": {"isomer_shift_mm_per_s": -1.13, "quadrupole_coupling_mm_per_s": 19.19, "Vzz_1e21_V_per_m2": -43.8, "asymmetry": 0.26, "Vzz_axis": "at 32° to its shortest bond (to O)"}}, "mean_isomer_shift_mm_per_s": -1.33}, "structure": {"cell": {"a": 9.034, "c": 6.172}, "sites": [["Fr", "3c", 0.3828, 0, 0], ["Sb", "2b", "1/3", "2/3", 0.4673], ["Sb", "3c", 0.7516, 0, 0.5196], ["O", "3c", 0.6741, 0, 0.2377], ["O", "6d", 0.1872, 0.7212, 0.6455]], "relaxed_in": "r²SCAN+rVV10", "starting_structure": "a guess, made by putting other elements into another crystal's structure, with its cell estimated from like compounds, by learned potentials and a fit to DFT's volumes"}, "ground_state": {"method": "r²SCAN+rVV10", "program": "dft", "energy_above_hull_meV_per_atom": 61, "magnetic_order": "none"}, "notes_on_the_results": {"notes": ["By Löwdin's projections, Sb1's valence shell holds 1.63 s and 2.03 p electrons, of which the p orbital along the axis of Vzz holds 0.90 electrons, and the two across it 0.57 each on average; Sb2's valence shell holds 1.61 s and 2.08 p electrons, of which the p orbital along the axis of Vzz holds 0.90 electrons, and the two across it 0.59 each on average. These counts move charge from anions to cations, so they compare only between sites with like neighbours, and to about 0.03 electron. In our tests such counts followed large changes of a gradient, but not always those of about 10%. In a few test crystals an s electron was worth about −19 mm/s of shift, and a p electron +1."]}, "run_times": {"this_property": ["r²SCAN+rVV10 single point with electric field gradients (17 atoms, 96 k-points): 87 s on 4 vCPUs (Intel Xeon).", "r²SCAN+rVV10 single point (17 atoms, 96 k-points): 1.7 min on 4 vCPUs (Intel Xeon).", "Together these used 12 vCPU-minutes."]}}